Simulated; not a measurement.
{"formula": "U3NiRu2Al3", "space_group": "P-62m", "property": "magnetic ground state among collinear orders", "method": {"name": "r²SCAN", "program": "dft", "known_error": "On compounds of Ce, Yb and the actinides in our tests, it told rightly whether a magnet has a net moment or is an antiferromagnet in 29 of 41, and gave moments to 30 of 43 that have no magnetic order."}, "notes": ["The moments are spins alone, and a site's is that within a sphere whose radius is about 0.4 of its atom's shortest bond.", "The values with spin–orbit coupling rest on a further run, with no atom moved and the spins started along c. All the others leave it out.", "A partly filled 5f shell has several states in r²SCAN, and a calculation can end in one that is up to 0.1 eV per atom above the lowest, with another gap and another ranking of the magnetic orders. In our tests, r²SCAN's volumes for metals with moments on uranium ran from 4% too small to 7% too large.", "The moments on uranium are the spins alone, without the orbital moment, which opposes the spin and is usually as large or larger. The real moments on uranium, and their order, may be quite different, and in many such metals they vanish.", "The fillings of the 5f orbitals in these states weren't compared, so some of the difference between them may not be a coupling of the spins.", "DFT can miss strong correlation in the 5f bands of uranium, so the real states at the Fermi level may be quite different.", "r²SCAN can give a metal moments that are too large, or that the real one lacks, and can choose the wrong order."], "caution": "Some of these results are doubtful; see the notes after them.", "structure": {"cell": {"a": 6.878, "c": 3.985}, "sites": [["U", "3f", 0.4237, 0, 0], ["Ni", "1a", 0, 0, 0], ["Ru", "2d", "1/3", "2/3", 0.5], ["Al", "3g", 0.7706, 0, 0.5]], "relaxed_in": "r²SCAN", "starting_structure": "a calculated one from the Materials Project"}, "values": {"magnetic_order": "antiferromagnetic", "kind_of_order_is_decided_in_this_method": true, "net_moment_μB_per_formula_unit": 0.0, "site_moments_μB": {"U": [1.96, -1.96, 1.73, -1.73], "Ni": [0.04, -0.04]}, "with_spin_orbit": {"sizes_of_spin_moments_μB": {"U": {"from": 1.54, "to": 1.75}}}, "without_it_on_the_same_k_points": {"sizes_of_spin_moments_μB": {"U": {"from": 1.73, "to": 1.96}}}, "list_of_orders": [{"order": "the ground state's order (spins opposed in 2/3 of the U–U pairs at 3.56 Å, all at 3.96 Å, 2/3 at 5.12 Å and 2/3 at 6.84 Å)", "energy_meV_per_magnetic_atom": -20}, {"order": "spins opposed in 2/3 of the U–U pairs at 3.56 Å, all at 3.96 Å, 2/3 at 5.12 Å and none at 6.84 Å", "energy_meV_per_magnetic_atom": -18.4}, {"order": "spins opposed in 2/3 of the U–U pairs at 3.56 Å, all at 3.96 Å, none at 5.12 Å and 2/3 at 6.84 Å", "energy_meV_per_magnetic_atom": -13.3}, {"order": "parallel spins", "energy_meV_per_magnetic_atom": 0}]}, "ground_state": {"method": "r²SCAN", "program": "dft", "energy_above_hull_meV_per_atom": 47}, "notes_on_the_results": {"notes": ["By their coarse meshes of k-points, the list's energies can be several meV off.", "Spins are opposed in 2/3 of the U–U pairs at 3.56 Å and in all at 3.98 Å.", "This is the lowest state found from ten collinear starts. The list's distances and energies, per U, are from rougher runs with fewer k-points, on the structure relaxed from parallel spins. With the two compared states relaxed and with the full k-points, this state lies 29 meV per U below parallel spins. The list leaves out further states, from +13.8 up.", "In its magnetic order, a distortion strains the crystal by up to 0.7% and shifts atoms by up to 0.06 Å, which is averaged out in the structure that is given."]}}